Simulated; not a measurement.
{"formula": "SrPb3Br8", "space_group": "R-3m", "property": "relaxed structure and formation energy", "method": {"name": "r²SCAN+rVV10", "program": "dft", "known_error": "On layered crystals in our tests, it missed measured formation enthalpies by 0.08 eV per atom and volumes by 1.9% on average. Its competing phases and elements may have used any of our builds. Put on one zero, their energies agreed within 0.13 meV per atom in nine of ten, but about one magnetic run in fifty ended in another state."}, "notes": ["A learned potential took the relaxation's first steps, and DFT finished it. No distortion of lower symmetry was looked for, except any that an order of spins or orbitals brings, so the crystal may be unstable against one.", "The values with spin–orbit coupling rest on a further run, with no atom moved. All the others leave it out. In our tests on four compounds of Pb, formation energies lay 0.12 eV per atom below measured enthalpies on average without the coupling, and 0.03 below with it.", "The hull is built from a list of measured and predicted phases of these elements, in the same method. Most of those were relaxed by a learned potential and then loosely by DFT, which in a few left the potential's cell as it was.", "Without spin–orbit coupling, which lowers free atoms of Tl, Pb, Bi and Po, the cohesive energy is too high.", "A label such as Br1 counts that element's sites, in the structure's order.", "The formation energy is relative to fcc Sr (ferromagnetic in r²SCAN+rVV10, unlike the real metal; the moments lower that metal by about 8 meV per Sr atom), fcc Pb and solid Br₂.", "Our list of phases has no other structure of this formula, so none was compared.", "Without spin–orbit coupling, the gap in r²SCAN+rVV10 of a halide of Tl or Pb is typically about 10% too narrow.", "With spin–orbit coupling a gap in r²SCAN+rVV10 is usually too narrow, so it needn't be nearer the real one than the gap without."], "structure": {"cell": {"a": 8.973, "c": 18.264}, "sites": [["Sr", "3a", 0, 0, 0], ["Pb", "9e", 0.5, 0, 0], ["Br", "6c", 0, 0, 0.2447], ["Br", "18h", 0.1662, 0.8338, 0.5794]], "relaxed_in": "r²SCAN+rVV10", "before_relaxation": {"source": "a calculated one from the Alexandria database", "space_group": "R-3m", "cell": {"a": 9.069, "c": 20.064}, "sites": [["Sr", "3a", 0, 0, 0], ["Pb", "9e", 0.5, 0, 0], ["Br", "6c", 0, 0, 0.2517], ["Br", "18h", 0.1664, 0.8336, 0.5862]]}}, "values": {"formation_energy_eV_per_atom": -1.356, "energy_above_hull_meV_per_atom": 42, "cohesive_energy_eV_per_atom": 3.28, "band_gap_eV": 3.16, "gap_is_direct": false, "least_direct_gap_eV": 3.31, "density_g_per_cm3": 5.27, "volume_Å3_per_atom": 35.38, "magnetic_order": "none", "formation_energy_with_spin_orbit_eV_per_atom": -1.283, "band_gap_with_spin_orbit_eV": 2.62, "least_direct_gap_with_spin_orbit_eV": 2.79, "dimensions_of_bonding": 2, "is_polar": false, "nearest_neighbours_Å": {"Pb–Br": 3.04, "Sr–Br": 3.05}, "neighbours": {"Sr": "6 Br at 3.05 Å [SrBr₆ octahedron, angles 85 to 95°]", "Pb": "6 Br (4 at 3.04 and 2 at 3.06 Å) [PbBr₆ octahedron, angles 85 to 95°]", "Br1": "3 Pb at 3.06 Å", "Br2": "2 Pb at 3.04 Å and 1 Sr at 3.05 Å"}, "lowest_mixture_of_other_formulas": [{"formula": "PbBr2", "space_group": "Pnma", "share_of_atoms": 0.75, "formation_energy_eV_per_atom": -1.055, "structure_is_from": "the Materials Project"}, {"formula": "SrBr2", "space_group": "P4/n", "share_of_atoms": 0.25, "formation_energy_eV_per_atom": -2.424, "structure_is_from": "the Materials Project"}], "energy_above_that_mixture_meV_per_atom": 42}, "notes_on_the_results": {"notes": ["Through its 6 Br, Sr shares edges with 6 Pb. Through its 6 Br, Pb shares edges with 2 Sr and 4 Pb.", "The strongest bonds, judged by their lengths, form layers, and the shortest contact between those is Br–Br at 3.87 Å.", "No moments survive from a start with parallel spins.", "The band gap is indirect, from the zone-boundary point k = (0, 0.5, 1) to Γ. The least direct gap lies at the zone-boundary point k = (0, 0, 1.5). Here k is in the reciprocal axes of the conventional cell."]}, "run_times": {"relaxation_and_ground_state": ["The learned potential PET-MAD, first guess at the structure, which DFT may not use (12 atoms): 14 s on 4 vCPUs (AMD EPYC).", "r²SCAN+rVV10 single point, 2 runs (12 atoms, 3×3×3 k-mesh): 10 s and 11 s (spin-polarised) on 4 vCPUs.", "r²SCAN+rVV10 relaxation (12 atoms, 3×3×3 k-mesh, 7 steps): 17 s on 4 vCPUs (AMD EPYC).", "r²SCAN+rVV10 relaxation (12 atoms, 108 k-points, 2 steps): 7 s on 16 vCPUs (AMD EPYC).", "r²SCAN+rVV10 single point with band energies, 2 runs (12 atoms, 3×3×3 k-mesh): 6 s (bands at 42 k-points) and 12 s (bands at 31 k-points) on 16 vCPUs (AMD EPYC).", "r²SCAN+rVV10+SOC single point with band energies, 2 runs (12 atoms, 3×3×3 k-mesh): 9 s (with a search for the band edges over many further k-points) and 10 s (bands at 8 k-points) on 16 vCPUs (AMD EPYC).", "Together these used 15 vCPU-minutes."]}}